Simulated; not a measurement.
{"formula": "Mg2VNi3Bi3", "space_group": "Cc", "property": "electric field gradients and quadrupole couplings", "method": {"name": "r²SCAN", "program": "our DFT code", "known_error": "In our tests on 74 crystals, none a known magnet or with a U, 83 quadrupole couplings lay typically 10% from the measured ones, but small ones can be far off, and in four salts with nearly degenerate d orbitals Fe's Mössbauer splittings were mostly 1.6 to 3 times too large."}, "notes": ["The gradients are for atoms at rest. Vzz is the tensor's principal value of largest size. A coupling is the size of eQVzz/h, for the isotope's tabulated quadrupole moment Q (Stone, IAEA, INDC(NDS)-0833, 2021, and for Bi arXiv:2503.19488). A site's number counts its element's sites in the structure's order. The gradients are calculated with harder PAW data than usual, which can change the gradients at elements other than Bi by about a tenth.", "Spin–orbit coupling is left out, which can move the gradients at and beside Bi. In our tests it moved some heavy elements' by next to nothing, and Bi's in Bi₂Se₃ by over half.", "The remaining notes are on the crystal's structure and ground state.", "Without spin–orbit coupling, the gap in r²SCAN of a compound of Pb, Bi or Po can be far wider than the real one, as it is in PbTe and Bi₂Te₃.", "r²SCAN can choose the wrong magnetic order, or give one to a crystal that really has none."], "caution": "Some of these results are doubtful; see the notes after them.", "values": {"sites": {"Mg1": {"Vzz_1e21_V_per_m2": 0.26, "asymmetry": 0.18, "isotope": "25Mg", "quadrupole_coupling_size_MHz": 1.23, "highest_NQR_line_MHz": 0.368}, "Mg2": {"Vzz_1e21_V_per_m2": 0.24, "asymmetry": 0.2, "isotope": "25Mg", "quadrupole_coupling_size_MHz": 1.15, "highest_NQR_line_MHz": 0.343}, "V": {"Vzz_1e21_V_per_m2": -0.79, "asymmetry": 0.19, "isotope": "51V", "quadrupole_coupling_size_MHz": 0.999, "highest_NQR_line_MHz": 0.213}, "Ni1": {"Vzz_1e21_V_per_m2": 4.62, "asymmetry": 0.1, "isotope": "61Ni", "quadrupole_coupling_size_MHz": 18.1, "highest_NQR_line_MHz": 9.06}, "Ni2": {"Vzz_1e21_V_per_m2": 4.56, "asymmetry": 0.18, "isotope": "61Ni", "quadrupole_coupling_size_MHz": 17.9, "highest_NQR_line_MHz": 8.98}, "Ni3": {"Vzz_1e21_V_per_m2": 3.47, "asymmetry": 0.76, "isotope": "61Ni", "quadrupole_coupling_size_MHz": 13.6, "highest_NQR_line_MHz": 7.41}, "Bi1": {"Vzz_1e21_V_per_m2": 6.95, "asymmetry": 0.51, "isotope": "209Bi", "quadrupole_coupling_size_MHz": 70.9, "highest_NQR_line_MHz": 11.6}, "Bi2": {"Vzz_1e21_V_per_m2": -4.75, "asymmetry": 0.79, "isotope": "209Bi", "quadrupole_coupling_size_MHz": 48.5, "highest_NQR_line_MHz": 7.66}, "Bi3": {"Vzz_1e21_V_per_m2": 8.18, "asymmetry": 0.74, "Vzz_axis": "at 60° to its shortest bond (to Ni)", "isotope": "209Bi", "quadrupole_coupling_size_MHz": 83.4, "highest_NQR_line_MHz": 13.3}}}, "structure": {"cell": {"a": 7.498, "b": 12.977, "c": 7.493, "beta": 109.42}, "sites": [["Mg", "4a", 0, 0.0832, 0], ["Mg", "4a", 0.0062, 0.2501, 0.5002], ["V", "4a", 0.0079, 0.4162, 0.0063], ["Ni", "4a", 0.3602, 0.4161, 0.1213], ["Ni", "4a", 0.3866, 0.2401, 0.6213], ["Ni", "4a", 0.3898, 0.0754, 0.1362], ["Bi", "4a", 0.2509, 0.0824, 0.7561], ["Bi", "4a", 0.2553, 0.4137, 0.7491], ["Bi", "4a", 0.2571, 0.2463, 0.2504]], "relaxed_in": "r²SCAN", "starting_structure": "a calculated one from the Open Quantum Materials Database"}, "ground_state": {"method": "r²SCAN", "program": "our DFT code", "energy_above_hull_meV_per_atom": 66, "magnetic_order": "antiferromagnetic"}, "notes_on_the_results": {"notes": ["By Löwdin's projections, Bi1's p orbital along the axis of Vzz holds 1.36 electrons, and the two across it 1.36 each on average; Bi2's p orbital along the axis of Vzz holds 1.37 electrons, and the two across it 1.37 each on average; Bi3's p orbital along the axis of Vzz holds 1.36 electrons, and the two across it 1.37 each on average. These counts move charge from anions to cations, so they compare only between sites with like neighbours, and to about 0.03 electron. In our tests an imbalance of under 0.2 electron followed the gradient poorly.", "The gradient at Ni1, Ni2 and Ni3 is less sure than the known error says. In our repeats of gradients over 0.3 × 10²¹ V/m² that passed our other checks, our DFT code's and VASP's sizes differed by over a quarter at 17 of 48 sites of Ni and 12 of 44 of Ir, against 4% of all others.", "The gradients are those of the magnetic state, whose order, uneven filling of the orbitals or slight distortion can give a site a gradient or an asymmetry that the structure's symmetry forbids. Where it makes a site's atoms differ, the largest is given. Vzz runs from +6.32 to +6.95 at Bi1, from −4.75 to −3.65 at Bi2, from +7.60 to +8.18 at Bi3, from −0.79 to −0.50 at V, from +4.33 to +4.62 at Ni1 and from +4.41 to +4.56 at Ni2. An NQR line leaves out the hyperfine field of that order, which would split it.", "The remaining notes are on the crystal's structure and ground state.", "The ground state's band edges weren't searched for again with spin–orbit coupling, so its gap with that may be too wide."]}, "run_times": {"this_property": ["Our DFT code, r²SCAN single point with electric field gradients (36 atoms, 75 k-points, spin-polarised, 800 eV cutoff): 50 min on 16 vCPUs (AMD EPYC).", "Our DFT code, r²SCAN single point (36 atoms, 75 k-points, spin-polarised): 12 min on 16 vCPUs (AMD EPYC).", "Together these used 17 vCPU-hours."]}}